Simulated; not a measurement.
{"formula": "TlYZnS3", "space_group": "Cmcm", "property": "relaxed structure and formation energy", "method": {"name": "r²SCAN", "program": "our DFT code", "known_error": "On compounds other than oxides and halides in our tests, it missed measured formation enthalpies by 0.06 eV per atom and volumes by 1.6% on average. Its competing phases and elements may have used any of our builds. Put on one zero, their energies agreed within 0.13 meV per atom in nine of ten, but about one magnetic run in fifty ended in another state."}, "notes": ["A learned potential took the relaxation's first steps, and DFT finished it. No distortion of lower symmetry was looked for, except any that an order of spins or orbitals brings, so the crystal may be unstable against one.", "The values with spin–orbit coupling rest on a further run, with no atom moved. All the others leave it out. In our tests on six compounds, our DFT code and VASP differed by 0.01 eV per atom on average in the coupling's effect on the formation energy.", "The hull is built from a list of measured and predicted phases of these elements, in the same method. Most of those were relaxed by a learned potential and then loosely by DFT, which in a few left the potential's cell as it was.", "In our tests the cohesive energies of 22 transition metals missed by 0.4 eV per atom on average, and a compound carries its elements' errors in proportion.", "Without spin–orbit coupling, which lowers free atoms of Tl, Pb, Bi and Po, the cohesive energy is too high.", "A label such as S1 counts that element's sites, in the structure's order.", "Our list of phases has no other structure of this formula, so none was compared.", "The gap in r²SCAN is typically 20 to 30% too narrow, by our tests.", "With spin–orbit coupling a gap in r²SCAN is usually too narrow, so it needn't be nearer the real one than the gap without."], "values": {"formation_energy_eV_per_atom": -1.435, "energy_above_hull_meV_per_atom": 47, "cohesive_energy_eV_per_atom": 4.19, "band_gap_eV": 2.75, "gap_is_direct": false, "least_direct_gap_eV": 2.81, "density_g_per_cm3": 5.08, "volume_Å3_per_atom": 24.8, "magnetic_order": "none", "formation_energy_with_spin_orbit_eV_per_atom": -1.406, "band_gap_with_spin_orbit_eV": 2.5, "least_direct_gap_with_spin_orbit_eV": 2.77, "dimensions_of_bonding": 3, "is_polar": false, "nearest_neighbours_Å": {"Zn–S": 2.3, "Y–S": 2.74, "Tl–S": 3.32}, "neighbours": {"Tl": "8 S (2 at 3.32, 4 at 3.34 and 2 at 3.75 Å) and 2 Zn at 3.64 Å [1 more S at 4.45 Å]", "Y": "6 S (4 at 2.74 and 2 at 2.77 Å) [YS₆ octahedron]", "Zn": "4 S (2 at 2.30 and 2 at 2.42 Å) [ZnS₄ tetrahedron, angles 108 to 116°]", "S1": "2 Zn at 2.42 Å (110° apart), 2 Y at 2.77 Å and 2 Tl at 3.32 Å", "S2": "1 Zn at 2.30 Å, 2 Y at 2.74 Å and 3 Tl (2 at 3.34 and 1 at 3.75 Å)"}, "shortest_distances_of_other_pairs_Å": {"Y–Zn": 3.35, "Tl–Tl": 3.97, "Y–Y": 3.97, "Zn–Zn": 3.97}, "lowest_mixture_of_other_formulas": [{"formula": "TlYS2", "space_group": "R-3m", "share_of_atoms": 0.667, "formation_energy_eV_per_atom": -1.732, "structure_is_from": "the Materials Project"}, {"formula": "ZnS", "space_group": "F-43m", "share_of_atoms": 0.333, "formation_energy_eV_per_atom": -0.982, "structure_is_from": "the Materials Project"}], "energy_above_that_mixture_meV_per_atom": 47}, "structure": {"cell": {"a": 3.965, "b": 14.213, "c": 10.562}, "sites": [["Tl", "4c", 0, 0.2535, 0.25], ["Y", "4a", 0, 0, 0], ["Zn", "4c", 0, 0.5385, 0.25], ["S", "4c", 0, 0.9406, 0.25], ["S", "8f", 0, 0.3762, 0.5649]], "relaxed_in": "r²SCAN", "before_relaxation": {"source": "a calculated one from the Open Quantum Materials Database", "space_group": "Cmcm", "cell": {"a": 3.974, "b": 14.23, "c": 10.567}, "sites": [["Tl", "4c", 0, 0.2542, 0.25], ["Y", "4a", 0, 0, 0], ["Zn", "4c", 0, 0.5401, 0.25], ["S", "4c", 0, 0.9399, 0.25], ["S", "8f", 0, 0.3749, 0.5631]]}}, "notes_on_the_results": {"notes": ["Through its 8 S, Tl shares faces with 2 Tl, edges with 4 Tl, 6 Y and 3 Zn, and corners with 4 Y and 4 Zn. Through its 6 S, Y shares edges with 6 Tl, 2 Y and 4 Zn, and corners with 4 Tl and 2 Y (Y–S–Y 145°). Through its 4 S, Zn shares edges with 3 Tl and 4 Y, and corners with 4 Tl and 2 Zn (Zn–S–Zn 110°).", "The formation energy is relative to hcp Tl, hcp Y (ferromagnetic in r²SCAN, unlike the real metal; the moments lower that metal by about 40 meV per Y atom), hcp Zn and orthorhombic S₈.", "No moments survive from a start with parallel spins.", "The band gap is indirect, from the zone-boundary point k = (0, 1, 0) to a point near k = (0.5, 0.5, 0.42). The least direct gap lies at the zone-boundary point k = (0, 1, 0). Here k is in the reciprocal axes of the conventional cell."]}, "run_times": {"relaxation_and_ground_state": ["The learned potential PET-MAD, first guess at the structure, which DFT may not use (12 atoms): 17 s on 4 vCPUs (AMD EPYC).", "Our DFT code, r²SCAN single point, 2 runs (12 atoms): 12 s (24 k-points) and 21 s (48 k-points, spin-polarised) on 4 vCPUs (Intel Xeon).", "Our DFT code, r²SCAN relaxation (12 atoms, 48 k-points, 6 steps): 25 s on 4 vCPUs (Intel Xeon).", "Our DFT code, r²SCAN relaxation (12 atoms, 144 k-points, 2 steps): 5 s on 16 vCPUs (Intel Xeon).", "Our DFT code, r²SCAN single point with band energies (12 atoms, 48 k-points, bands at 67 k-points): 9 s on 16 vCPUs (Intel Xeon).", "Our DFT code, r²SCAN single point with band energies, 3 runs (12 atoms, 48 k-points): from 16 s (bands at 23 k-points) to 20 s (bands at 33 k-points) on 4 vCPUs (Intel Xeon), summing to 52 s.", "Our DFT code, r²SCAN+SOC single point with band energies, 2 runs (12 atoms, 24 k-points): 13 s (bands at 9 k-points) and 18 s (with a search for the band edges over many further k-points) on 16 vCPUs (Intel Xeon).", "Together these used 20 vCPU-minutes."]}}